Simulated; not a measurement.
{"property": "capture of carriers at a defect's level", "host": "crystalline InGaZnO₄, with Ga and Zn ordered in rows", "formula": "InGaZnO4", "space_group": "P2/m", "defect": "Os on a site of Ga", "symbol": "Os_Ga", "level": "(+1/0)", "series": ["Capture at the levels of Os_Ga in crystalline InGaZnO₄, with Ga and Zn ordered in rows", "Capture at the (+1/0) level of Os_Ga in crystalline InGaZnO₄, with Ga and Zn ordered in rows, alone and with a neighbouring defect", "Capture at the (+1/0) level of defects on a site of Ga in crystalline InGaZnO₄, with Ga and Zn ordered in rows", "Capture at the (+1/0) level of Os on a cation's site, in several hosts"], "method": "Every value is calculated by DFT, and not measured, in our plane-wave PAW DFT code. Each is under its method's name: the screened hybrid HSE06; DD-r²SCAN, which is r²SCAN with a share of 1/ε∞ = 0.247 of unscreened exact exchange; the middle-range hybrid HISS; or plain r²SCAN, whose gap is too narrow. The cell has 168 sites, on r²SCAN's lattice, with one mean-value k-point and smooth cutoffs centred on 510 eV (HSE06 and HISS) and 540 eV (DD-r²SCAN and r²SCAN). Each charge's start came from a search of many sites, shapes and spins in r²SCAN and HSE06. HSE06 relaxed those starts. To find two states that a downhill path joins, one charge's structure is then given the other charge and relaxed. Each method relaxed both states at those spins, and followed each along the line through the minima, with closed shells kept unpolarised. Lower electronic states were searched for at both minima's structures, and not at the other points. The points take a looser SCF tolerance than the default, which moved a test's energy by under 0.2 meV. Where the carrier leaves its orbital on the defect, the difference of the two curves is extended as a straight line. Levels have Kumagai and Oba's correction (Phys. Rev. B 89, 195205), and count from that method's own band edges. The ions beyond the cell are added, as a second vibration that a point charge displaces, to the relaxation energies, Huang–Rhys factors, light, barriers and cross-sections. Cross-sections follow Alkauskas, Yan and Van de Walle (Phys. Rev. B 90, 075202), on each method's anharmonic curves. All take HSE06's electron–phonon coupling with the bands within 26 meV of the edge, uncorrected for the cell's charge, and a point charge's Sommerfeld factor at HSE06's harmonic mean mass. That analysis is by our own code. There is no spin–orbit coupling, dispersion term, vibrational entropy or narrowing of the gap by vibrations.", "lab_check": {"result": "This kind missed most of the marks that were set before it was compared with measurements. Only its levels passed. The figures are HSE06's, mostly for Si, Ge and GaN, and no gate oxide or silicon nitride was checked.", "levels": "Passed in HSE06 and DD-r²SCAN, and missed in the other two. 55 of 57 were found, and missed by 0.13 eV on average (10% of the gap), and by up to 0.67. DD-r²SCAN's missed by 0.13, HISS's by 0.18 and r²SCAN's by 0.28. Differences within a host missed by 0.14 eV, which is 90% of their mean size, though those over 0.2 eV had the right sign in 93% of pairs. The only three in oxides (Ga₂O₃ and ZnO) were all about 0.4 eV too shallow (34 to 71% of their depth). HSE06's gaps of GaN and AlN are 8% too narrow, and the other hybrids' 5 to 16% too wide. Oxides' gaps may be further off.", "relaxation_energies": "Missed. 20 were too large by 0.17 eV on average (53% of the measured mean), as an offset and not a factor, and the other hybrids' were larger still. In GaN about 0.07 eV of that comes from how the measured ones are defined. Changes within a host were good to 28%, and those over 0.1 eV had the right sign in 96% of pairs. Ten phonon energies were 37% too low, largely as they leave out the ions beyond the cell.", "light": "Missed. All 16 energies were too low, by 0.45 eV on average (17%; DD-r²SCAN's missed by 12% and HISS's by 11%) and by up to 1.3 in ZnO, though changes over 0.2 eV within a host all had the right sign. Ten widths in GaN were within 11% on average, but their order was unreliable.", "cross_sections": "Missed badly. 30 of 44 got a value. The 16 that release under three times their relaxation energy were off by a median factor of 10, and by up to 10⁵. The other 14 were off by a median factor of about 6,000, and by up to 10¹⁰ or more, nearly all too low, as were all 7 at attractive centres.", "barriers": "Missed. The cross-sections' own had a value for only 11, which missed by 0.02 eV on average, or as much as their size. Of the 16 classical barriers on the curves, 8 were under 0.1 eV, and the rest were 0.12 to 2.3 eV. So a high barrier or a small cross-section here doesn't show that the real capture is slow."}, "known_error": "A random sample, of 69 levels of 25 defects, was repeated in HSE06 in a cell about twice as large, at one k-point. In gaps over 2 eV the levels moved by 0.3% of the gap on average, the relaxation energies by 1.5% of their mean and the barriers by 5% of theirs. In narrower gaps those were 1.3%, 7% and 27%, the last mostly in a few cases. Cross-sections typically moved under twofold, but at worst by over 10⁵ (in Ge). By the later, fuller set of those repeats, about one in nine distances between the minima, and one in seven Huang–Rhys factors, moved by 10% or more. Searching 26 crossings in all coordinates changed their barriers by about 20% of their mean, and lowered 5 by over 0.1 eV. In a small cell, VASP's HSE06 repeated 172 sums of the two relaxation energies to 0.3% of their mean in the wider gaps, and to 0.5% in the narrower. In one more it ended in another electronic state, and was 55% higher. A barrier that rests on an extended curve is rough. Searching 47 defects again, with three times the random moves, found a state that was over 0.1 eV lower at 5 of their 154 stable charges (3%), all in oxides.", "definitions": "Q is the mass-weighted distance along the straight line from the higher charge's minimum (x = 0) to the lower's (x = 1). A charge's relaxation energy is its energy at the other's structure above its own minimum. Its phonon energy is from the cell's curvature along Q about that minimum, and its Huang–Rhys factor counts the phonons in its relaxation. A barrier on the curves is the least classical energy at which the two states meet, with the carrier at its band's edge. Tunnelling or a crossing off the line can make a real activation energy far lower, and a repulsive centre's field adds to it. Marcus's is (released − λ)²/4λ, for the mean relaxation energy λ, where the two are within twofold. A capture is inverted if it releases more than the final charge's relaxation energy. Light's energies are vertical ones, between the level and that band's edge. They're given where they lie in the gap and both charges keep the carrier on the defect, and don't show that it glows. A width is at half height, for a Gaussian. It takes one vibration along the line for all those in the cell, and so is narrower than they would give wherever soft and stiff ones both take part. A cross-section is for direct capture by many phonons alone, into one final structure, and is the coefficient over √(3kT/m), with the density-of-states mass. It leaves out capture through excited or hydrogen-like states, other vibrations, Auger capture and light, so a real one can be far larger. The carrier is taken to be in its band, though many oxides trap holes by themselves. A host's atom between the sites, with an empty site beside it, has sometimes just swung aside by about 1 Å, with its bonds whole. A small v is a vacancy.", "notes_with_values_in_HSE06_unless_they_name_another_method": ["Some of these results are doubtful; see the notes after them."], "band_gap_eV": {"HSE06": 3.02, "DD-r²SCAN": 4.08, "HISS": 4.04, "r²SCAN": 1.79}, "level_above_valence_band_eV": {"HSE06": 2.8, "DD-r²SCAN": 3.22, "HISS": 3.23, "r²SCAN": 1.94}, "distance_between_the_minima_u½Å": {"HSE06": 2.75, "DD-r²SCAN": 2.73, "HISS": 2.6, "r²SCAN": 3.16}, "longest_move_of_an_atom_Å": {"HSE06": 0.18, "DD-r²SCAN": 0.2, "HISS": 0.21, "r²SCAN": 0.18}, "part_of_each_relaxation_energy_from_ions_beyond_the_cell_eV": 0.26, "states": [{"charge": 1, "net_spin_μB": 2, "structure_in_HSE06": "One Os lies on a 5-fold site of Ga, with 5 O at 1.90 to 2.07 Å.", "relaxation_energy_eV": {"HSE06": 1.26, "DD-r²SCAN": 1.28, "HISS": 1.41, "r²SCAN": 1.04}, "phonon_energy_meV": {"HSE06": 39, "DD-r²SCAN": 41, "HISS": 45, "r²SCAN": 30}, "Huang_Rhys_factor": {"HSE06": 30.0, "DD-r²SCAN": 28.0, "HISS": 29.0, "r²SCAN": 30.0}}, {"charge": 0, "net_spin_μB": 3, "structure_in_HSE06": "One Os lies on a 5-fold site of Ga, with 5 O at 1.95 to 2.22 Å.", "relaxation_is_a_rough_one_from_an_extended_curve_in": "HSE06 and r²SCAN", "relaxation_energy_eV": {"HSE06": 1.1, "DD-r²SCAN": 1.24, "HISS": 1.32, "r²SCAN": 0.93}, "phonon_energy_meV": {"HSE06": 30, "DD-r²SCAN": 31, "HISS": 34, "r²SCAN": 24}, "Huang_Rhys_factor": {"HSE06": 32.0, "DD-r²SCAN": 35.0, "HISS": 35.0, "r²SCAN": 31.0}}], "electron_capture": {"reaction": "Os_Ga(+1) + e⁻ → Os_Ga(0)", "centre": "attractive", "energy_released_eV": {"HSE06": 0.22, "DD-r²SCAN": 0.86, "HISS": 0.82, "r²SCAN": -0.14}, "barrier_on_the_curves_eV": {"DD-r²SCAN": 0.04, "HISS": 0.06}, "Marcus's_barrier_eV": {"HSE06": 0.19, "DD-r²SCAN": 0.03, "HISS": 0.05, "r²SCAN": 0.32}, "absorbed_light_that_frees_the_carrier_eV": {"HSE06": 1.48, "DD-r²SCAN": 2.14, "HISS": 2.23, "r²SCAN": 0.9}, "doubts_on_the_cross_section": "An attractive centre often captures much faster through its hydrogen-like states. A value over 1.7e-13 cm² passes what s-wave scattering allows at 300 K, so it only shows that the capture is very fast.", "direct_multiphonon_cross_section_at_300_K_cm²": {"HSE06": 2.9e-16, "DD-r²SCAN": 2.3e-13, "HISS": 9.9e-14, "r²SCAN": 1.1e-18}, "its_range_among_the_hybrids_in_decades": 2.9, "in_HSE06": {"coupling_eV_per_u½Å": 0.12, "coupling_taken_at": "Os_Ga(0)", "Sommerfeld_factor_at_300_K": 6.9, "coefficient_at_300_K_cm³_per_s": 6.8e-09, "cross_section_cm²": {"150 K": 7.4e-18, "450 K": 1.5e-15}, "its_activation_energy_near_300_K_eV": 0.12}}, "hole_capture": {"reaction": "Os_Ga(0) + h⁺ → Os_Ga(+1)", "centre": "neutral", "energy_released_eV": {"HSE06": 2.8, "DD-r²SCAN": 3.22, "HISS": 3.23, "r²SCAN": 1.94}, "Marcus's_barrier_eV": {"HSE06": 0.55, "DD-r²SCAN": 0.76, "HISS": 0.64, "r²SCAN": 0.23}, "emitted_light_eV": {"HSE06": 1.54, "DD-r²SCAN": 1.94, "HISS": 1.82, "r²SCAN": 0.89}, "its_width_at_0_K_eV": {"HSE06": 0.5, "DD-r²SCAN": 0.49, "HISS": 0.54, "r²SCAN": 0.43}, "direct_multiphonon_cross_section_at_300_K_cm²": {"HSE06": 6.3e-23, "DD-r²SCAN": "under 1e-24", "HISS": 1.6e-24, "r²SCAN": 2.3e-19}, "in_HSE06": {"coupling_eV_per_u½Å": 0.0065, "coupling_taken_at": "Os_Ga(0)", "Sommerfeld_factor_at_300_K": 1.0, "coefficient_at_300_K_cm³_per_s": 5.1e-16, "cross_section_cm²": {"150 K": 3.2e-24, "450 K": 9.4e-22}, "its_activation_energy_near_300_K_eV": 0.16}}, "agreement_between_methods": {"the_level_lies": {"in the gap's upper half": "HSE06, DD-r²SCAN and HISS", "outside the gap": "r²SCAN"}, "the_lower_barrier_on_the_curves_is": {"the electron's": "HSE06, DD-r²SCAN and HISS", "the hole's": "r²SCAN"}, "the_electron's_capture_is": {"not inverted": "HSE06, DD-r²SCAN, HISS and r²SCAN"}, "the_hole's_capture_is": {"inverted": "HSE06, DD-r²SCAN, HISS and r²SCAN"}, "range_of_λ_among_the_hybrids_as_percent_of_its_mean": 14}, "atoms_in_HSE06": {"orbital_that_takes_the_carrier": "By Löwdin's projections at x = 0.5 and one k-point, which can make like atoms differ, it has 56% on Os1 (mostly d) and 19% on O3 (mostly p), and 2% on the half of the atoms that is furthest from the defect.", "bonds_and_near_distances_that_change_most_Å_from_+1_to_0": ["O3–Os1 1.932 → 2.216", "Ga1–O3 2.158 → 1.995", "O3–Zn2 2.068 → 1.958", "Zn2–O6 2.284 → 2.371", "Zn3–O3 2.030 → 1.958", "Zn1–O2 2.094 → 2.030"], "columns": "atom | place at x = 0, in Å from the defect's middle | move to x = 1, in Å | moments at x = 0 and 1, in μB | Bader charges likewise", "nearest_atoms": ["Os1 | 0.00 0.00 0.00 | -0.12 -0.03 -0.01 | 1.44 2.21 | 1.97 1.61", "O1 | 0.25 -1.89 -0.08 | 0.03 -0.05 -0.06 | 0.14 0.15 | -1.22 -1.26", "O2 | -1.48 1.24 -0.10 | -0.09 0.05 -0.03 | 0.14 0.16 | -1.22 -1.26", "O3 | 1.60 1.03 -0.29 | 0.16 0.04 -0.08 | 0.08 0.15 | -1.15 -1.27", "O4 | 0.05 0.06 2.00 | -0.04 -0.01 0.02 | 0.05 0.05 | -1.24 -1.25", "O5 | 0.09 0.07 -2.07 | -0.03 0.01 -0.02 | 0.02 0.02 | -1.26 -1.27", "Ga1 | 1.72 1.05 -2.44 | 0.02 0.00 0.08 | 0.00 0.01 | 1.97 1.98", "Zn1 | -3.24 0.12 0.10 | 0.04 -0.01 0.00 | 0.00 0.03 | 1.36 1.36", "Zn2 | 3.41 0.11 0.12 | 0.00 0.01 0.00 | 0.01 0.01 | 1.36 1.35", "Zn3 | 1.75 3.02 0.14 | 0.02 -0.05 -0.02 | 0.01 0.01 | 1.36 1.35", "O6 | 3.32 0.08 -2.16 | 0.05 -0.03 -0.09 | 0.00 0.00 | -1.34 -1.34"]}, "curves_in_HSE06": {"columns": "x | Q in u½Å | the cell's energy in eV above its own minimum, of Os_Ga(+1) | of Os_Ga(0). Brackets mark a point that the curve leaves out, as one charge's electrons are changing their state there or before it, and a dash one that wasn't obtained.", "points": ["-1.27 | -3.49 | 2.600 | (3.584)", "-0.92 | -2.52 | 1.371 | (2.173)", "-0.62 | -1.72 | 0.624 | (1.414)", "-0.34 | -0.94 | 0.172 | (0.957)", "0.00 | 0.00 | 0.000 | (0.722)", "0.25 | 0.69 | 0.078 | 0.472", "0.50 | 1.38 | 0.292 | 0.211", "0.75 | 2.06 | 0.608 | 0.052", "1.00 | 2.75 | 0.998 | 0.000", "1.41 | 3.87 | 1.756 | 0.132", "1.88 | 5.16 | 2.777 | 0.587", "2.37 | 6.53 | 4.034 | 1.369", "2.95 | 8.12 | (5.435) | 2.605"]}, "host_crystal": {"primitive_cell_Å": ["6.6346 0.0248 0.0275", "-1.6479 2.8543 0.0000", "1.6985 0.9806 8.6074"], "supercell_matrix": [[-2, -3, 1], [0, 3, -1], [-1, -3, -1]], "nearest_image_Å": 13.2, "means_over_directions_in_r²SCAN": {"optical_permittivity": 4.05, "static_permittivity": 11.9, "mean_longitudinal_optical_phonon_meV": 70}, "masses_of_one_band_and_valley_in_HSE06": {"electron": {"density_of_states": 0.25, "harmonic_mean": 0.25}, "hole": {"density_of_states": 2.1, "harmonic_mean": 1.7}}}, "notes_on_the_results": {"notes_with_values_in_HSE06_unless_they_name_another_method": ["At the other charge's structure Os_Ga(+1) has a lower electronic state than the one whose values are given: by 0.30 eV in HSE06 (net spin 4 μB), 0.38 eV in DD-r²SCAN (net spin 4 μB), 0.38 eV in HISS (net spin 4 μB) and 0.20 eV in r²SCAN (net spin 4 μB).", "One carrier changes the net spin by only 1 μB, so no single capture joins the two charges' lowest states.", "In r²SCAN the level lies outside the gap, so one of the two charges would give up its carrier to a band."]}, "run_times": ["HSE06 relaxation and search for lower electronic states in our DFT code, 3 runs (168 atoms): 52 to 62 s each on one H200.", "HSE06 in our DFT code: both charges' relaxations, the points of both curves, and the searches for lower electronic states (168 atoms): 404 s on one H200.", "HSE06 relaxation of the perfect supercell, and band edges in the primitive cell, in our DFT code (168 atoms): 20 s on one H200.", "HSE06 electron–phonon couplings with the band edges in our DFT code (168 atoms): 105 s on one H200.", "DD-r²SCAN in our DFT code: both charges' relaxations, the points of both curves, and the searches for lower electronic states (168 atoms): 501 s on one H200.", "DD-r²SCAN relaxation of the perfect supercell, and band edges in the primitive cell, in our DFT code (168 atoms): 27 s on one H200.", "HISS in our DFT code: both charges' relaxations, the points of both curves, and the searches for lower electronic states (168 atoms): 528 s on one H200.", "HISS relaxation of the perfect supercell, and band edges in the primitive cell, in our DFT code (168 atoms): 41 s on one H200.", "r²SCAN in our DFT code: both charges' relaxations, the points of both curves, and the searches for lower electronic states (168 atoms): 1,696 s on 32 vCPUs (AMD EPYC).", "r²SCAN relaxation of the perfect supercell, and band edges in the primitive cell, in our DFT code (168 atoms): 18 s on 32 vCPUs (AMD EPYC)."]}